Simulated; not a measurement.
{"formula": "Li8BaAg4", "space_group": "I4/mmm", "property": "relaxed structure and formation energy", "method": {"name": "r²SCAN", "program": "dft", "known_error": "On alloys and other crystals with few anions or none in our tests, it missed measured formation enthalpies by 0.05 eV per atom and volumes by 1.5% on average. Its competing phases and elements may have used any of our builds. Put on one zero, their energies agreed within 0.13 meV per atom in nine of ten, but about one magnetic run in fifty ended in another state."}, "notes": ["A learned potential took the relaxation's first steps, and DFT finished it. No distortion of lower symmetry was looked for, except any that an order of spins or orbitals brings, so the crystal may be unstable against one.", "The hull is built from a list of measured and predicted phases of these elements, in the same method. Most of those were relaxed by a learned potential and then loosely by DFT, which in a few left the potential's cell as it was.", "In our tests the cohesive energies of 22 transition metals missed by 0.4 eV per atom on average, and a compound carries its elements' errors in proportion.", "The states at the Fermi level are averaged over about 0.1 eV.", "A label such as Li1 counts that element's sites, in the structure's order.", "The formation energy is relative to bcc Li, bcc Ba and fcc Ag.", "Our list of phases has no other structure of this formula, so none was compared."], "values": {"formation_energy_eV_per_atom": -0.126, "energy_above_hull_meV_per_atom": 18, "cohesive_energy_eV_per_atom": 2.14, "band_gap_eV": 0.0, "states_at_fermi_level_per_eV_per_atom": 0.37, "unenhanced_sommerfeld_coefficient_mJ_per_K2_per_mol_of_atoms": 0.87, "density_g_per_cm3": 3.96, "volume_Å3_per_atom": 20.15, "magnetic_order": "none", "dimensions_of_bonding": 3, "is_polar": false, "nearest_neighbours_Å": {"Li–Ag": 2.79, "Li–Li": 2.82, "Li–Ba": 3.4}, "neighbours": {"Li1": "5 Li (1 at 2.82, 2 at 2.88 and 2 at 3.04 Å), 4 Ag at 2.96 Å and 1 Ba at 3.40 Å", "Li2": "4 Ag at 2.79 Å, 6 Li (2 at 2.88, 2 at 3.04 and 2 at 3.26 Å) and 2 Ba at 3.65 Å [distorted icosahedron]", "Ba": "12 Li (4 at 3.40 and 8 at 3.65 Å) and 8 Ag at 3.68 Å", "Ag": "8 Li (4 at 2.79 and 4 at 2.96 Å), 2 Ag at 2.83 Å and 2 Ba at 3.68 Å [icosahedron]"}, "lowest_mixture_of_other_formulas": [{"formula": "Li3Ag", "space_group": "Pmmn", "share_of_atoms": 0.769, "formation_energy_eV_per_atom": -0.115, "structure_is_from": "OQMD"}, {"formula": "LiBaAg2", "space_group": "R-3m", "share_of_atoms": 0.154, "formation_energy_eV_per_atom": -0.233, "structure_is_from": "Alexandria"}, {"formula": "BaAg", "space_group": "Pnma", "share_of_atoms": 0.077, "formation_energy_eV_per_atom": -0.267, "structure_is_from": "the Materials Project"}], "energy_above_that_mixture_meV_per_atom": 18}, "structure": {"cell": {"a": 9.618, "c": 5.664}, "sites": [["Li", "8i", 0.3535, 0, 0], ["Li", "8j", 0.2607, 0.5, 0], ["Ba", "2a", 0, 0, 0], ["Ag", "8f", 0.25, 0.25, 0.25]], "relaxed_in": "r²SCAN", "before_relaxation": {"source": "a calculated one from the Alexandria database", "space_group": "I4/mmm", "cell": {"a": 9.633, "c": 5.701}, "sites": [["Li", "8i", 0.355, 0, 0], ["Li", "8j", 0.2617, 0.5, 0], ["Ba", "2a", 0, 0, 0], ["Ag", "8f", 0.25, 0.25, 0.25]]}}, "notes_on_the_results": {"notes": ["The relaxed crystal is itself among the listed phases, one from Alexandria.", "No lower state came from starting with parallel spins."]}, "run_times": {"relaxation_and_ground_state": ["The learned potential PET-MAD, first guess at the structure, which DFT may not use (13 atoms): 29 s on 4 vCPUs (AMD EPYC).", "r²SCAN single point, 5 runs (13 atoms): from 11 s (160 k-points, light settings) to 31 s (160 k-points, spin-polarised, light settings) on 4 vCPUs (Intel Xeon), summing to 1.8 min.", "r²SCAN relaxation (13 atoms, 160 k-points, 6 steps): 10 s on 16 vCPUs (Intel Xeon).", "r²SCAN single point with band energies (13 atoms, 160 k-points, bands at 84 k-points): 11 s on 16 vCPUs (Intel Xeon).", "Together these used 15 vCPU-minutes."]}}